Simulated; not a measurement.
{"formula": "As2S3", "space_group": "P-1", "property": "effective masses", "method": {"name": "r²SCAN+rVV10 without spin–orbit coupling or phonons, as the bare bands' conductivity masses, averaged over each edge's carriers at 300 K", "program": "The DFT code and BoltzTraP2 26.3.1", "known_error": "In our tests against HSE06 with spin–orbit coupling, r²SCAN's mean masses were 8% off for the electrons of 12 semiconductors and 13% off for the holes of nine, which were mostly too light."}, "notes": ["The layers lie in the ab plane.", "A carrier's mass is the harmonic mean over directions.", "The distance to the next band is the least at one k-point, among the states within 0.1 eV of the edge.", "Coordinates of k are in the reciprocal axes of the conventional cell.", "The remaining notes are on the crystal's structure and ground state.", "A real form can lie above another if it is made at high pressure or temperature. DFT can also misrank two forms, as r²SCAN puts rutile above anatase, and hcp Co above bcc.", "The gap in r²SCAN+rVV10 is typically 20 to 30% too narrow, by our tests."], "structure": {"cell": {"a": 5.759, "b": 8.808, "c": 10.269, "alpha": 77.9, "beta": 76.13, "gamma": 89.86}, "sites": [["As", "2i", 0.0647, 0.137, 0.3317], ["As", "2i", 0.1882, 0.8271, 0.1626], ["As", "2i", 0.3763, 0.6763, 0.834], ["As", "2i", 0.3914, 0.3616, 0.6722], ["S", "2i", 0.0546, 0.2759, 0.6262], ["S", "2i", 0.0987, 0.0803, 0.1213], ["S", "2i", 0.2473, 0.4235, 0.8809], ["S", "2i", 0.2427, 0.3802, 0.2521], ["S", "2i", 0.3112, 0.776, 0.6228], ["S", "2i", 0.4986, 0.1182, 0.7555]], "relaxed_in": "r²SCAN+rVV10", "starting_structure": "a measured one from the Crystallography Open Database"}, "values": {"electron_mass_mₑ": 0.94, "electron_masses_by_direction_mₑ": {"at 11° from c": 0.51, "at 34° from the normal to the bc plane": 1.3, "at 38° from the normal to the ac plane": 2.4}, "electron_mass_within_layers_mₑ": 1.4, "electron_density_of_states_mass_mₑ": 2.1, "effective_density_of_conduction_states_at_300_K_per_cm3": 7.5e+19, "conduction_bottom_at": "near k = (−0.36, 0.4, 0.02)", "distance_to_the_next_conduction_band_eV": 0.16, "hole_mass_mₑ": 1.3, "hole_masses_by_direction_mₑ": {"at 24° from the normal to the ab plane": 0.78, "at 13° from the normal to the ac plane": 1.5, "at 16° from a": 3.1}, "hole_mass_within_layers_mₑ": 1.8, "hole_density_of_states_mass_mₑ": 1.6, "effective_density_of_valence_states_at_300_K_per_cm3": 5.3e+19, "valence_top_at": "Γ", "distance_to_the_next_valence_band_eV": 0.26}, "ground_state": {"method": "r²SCAN+rVV10", "program": "dft", "energy_above_hull_meV_per_atom": 6, "magnetic_order": "none"}, "notes_on_the_results": {"notes": ["The remaining notes are on the crystal's structure and ground state.", "The crystal lies 6 meV per atom above another structure of this formula, a measured one (COD 9008211) in space group P2_1/c."]}, "run_times": {"this_property": ["r²SCAN+rVV10 single point with band energies, 6 runs (20 atoms, 24 k-points): from 16 s (bands at 58 k-points) to 46 s (bands at 320 k-points) on 16 vCPUs (AMD EPYC), summing to 3.1 min.", "BoltzTraP2, band interpolation and Boltzmann transport (20 atoms, 7 bands, 568 irreducible k-points): 5 s on 4 vCPUs (AMD EPYC).", "Together these used 50 vCPU-minutes."]}}